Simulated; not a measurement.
{"formula": "Ba5PdAu2N", "space_group": "Cmc2_1", "property": "plasma frequency and Fermi velocity", "method": {"name": "r²SCAN", "program": "The DFT code and BoltzTraP2 26.3.1", "known_error": "In our tests on 28 metals, its plasma frequencies missed the measured ones by 13% in the median and were mostly too high, most of all in the magnets Fe and FeSn, at 1.7 and 2.6 times the measured."}, "notes": ["BoltzTraP2 interpolated the bands from 3088 irreducible k-points. The sums over the Fermi surface are at 300 K, without spin–orbit coupling. The plasma frequency is Drude's, unscreened. All electrons are taken to have one mean free path λ, which isn't calculated. Correlations that make electrons heavier are left out."], "structure": {"cell": {"a": 4.645, "b": 19.05, "c": 13.78}, "sites": [["Ba", "4a", 0, 0.0144, 0], ["Ba", "4a", 0, 0.1263, 0.2261], ["Ba", "4a", 0, 0.1611, 0.6093], ["Ba", "4a", 0, 0.2241, 0.906], ["Ba", "4a", 0, 0.461, 0.2556], ["Pd", "4a", 0, 0.2953, 0.2526], ["Au", "4a", 0, 0.3562, 0.5415], ["Au", "4a", 0, 0.3958, 0.9154], ["N", "4a", 0, 0.0206, 0.6683]], "relaxed_in": "r²SCAN", "starting_structure": "a calculated one from the Alexandria database"}, "values": {"plasma_frequency_eV": 1.77, "rms_fermi_velocity_1e5_m_per_s": 2.62, "resistivity_times_mean_free_path_1e-16_ohm_m2": 44.5, "lowest_plasma_frequency_eV": 1.08, "highest_plasma_frequency_eV": 2.08, "resistivity_times_mean_free_path_along_best_axis_1e-16_ohm_m2": 32.6, "resistivity_times_mean_free_path_along_worst_axis_1e-16_ohm_m2": 105}, "ground_state": {"method": "r²SCAN", "program": "dft", "energy_above_hull_meV_per_atom": 64, "magnetic_order": "none"}, "notes_on_the_results": {"notes": ["The plasma frequency is 2.08 eV along a, 1.97 along c and 1.08 along b, with a root mean square of 1.77. On their own k-mesh, these sums have 0.59 states per eV and atom at the Fermi level.", "The resistivity times λ is 32.6 × 10⁻¹⁶ Ω m² along a, 36.7 along c and 105 along b, with a harmonic mean of 44.5."]}, "run_times": {"this_property": ["r²SCAN single point with band energies, 15 runs (18 atoms, 80 k-points): from 46 s (bands at 34 k-points) to 6.3 min (bands at 772 k-points) on 16 vCPUs, summing to 35 min.", "BoltzTraP2, band interpolation and Boltzmann transport, 6 runs (18 atoms, 7 bands): from 2 s (34 irreducible k-points) to 58 s (3,088 irreducible k-points) on 4 vCPUs (Intel Xeon), summing to 74 s.", "Together these used 9.5 vCPU-hours."]}}